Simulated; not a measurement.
{"formula": "Ca2MnVO6", "space_group": "P-1", "property": "relaxed structure and formation energy", "method": {"name": "r²SCAN+U (U = 1.7 eV on Mn and 1 eV on V)", "program": "dft", "known_error": "On oxides and halides with a U in our tests, it missed measured formation enthalpies by 0.03 eV per atom and volumes by 1% on average. Its competing phases and elements may have used any of our builds. Put on one zero, their energies agreed within 0.13 meV per atom in nine of ten, but about one magnetic run in fifty ended in another state."}, "notes": ["A learned potential took the relaxation's first steps, and DFT finished it. No distortion of lower symmetry was looked for, except any that an order of spins or orbitals brings, so the crystal may be unstable against one.", "The hull is built from a list of measured and predicted phases of these elements, in the same method. Most of those were relaxed by a learned potential and then loosely by DFT, which in a few left the potential's cell as it was.", "The energies of the metals with a U, and of O₂, F₂ and Cl₂, each have a shift that is fitted to measured formation enthalpies.", "A label such as Ca1 counts that element's sites, in the structure's order.", "The formation energy is relative to fcc Ca, Mn's fitted energy, V's fitted energy and O₂'s fitted energy.", "Our list of phases has no other structure of this formula, so none was compared.", "r²SCAN+U can choose the wrong magnetic order, or give one to a crystal that really has none.", "With a U, an order of the d orbitals can distort a crystal far more than it really does."], "caution": "Some of these results are doubtful; see the notes after them.", "values": {"formation_energy_eV_per_atom": -2.753, "energy_above_hull_meV_per_atom": 68, "band_gap_eV": 0.0, "states_at_fermi_level_per_eV_per_atom": 0.016, "unenhanced_sommerfeld_coefficient_mJ_per_K2_per_mol_of_atoms": 0.04, "density_g_per_cm3": 4.31, "volume_Å3_per_atom": 10.86, "magnetic_order": "antiferromagnetic", "kind_of_order_is_decided_in_this_method": true, "net_moment_μB_per_formula_unit": 0.0, "dimensions_of_bonding": 3, "is_polar": false, "nearest_neighbours_Å": {"V–O": 1.84, "Mn–O": 1.91, "Ca–O": 2.32}, "neighbours": {"Ca1 and Ca2": "8 O at 2.32 to 2.64 Å [2 more O at 3.07 to 3.16 Å]", "Mn1 and Mn2": "6 O (4 at 1.91 to 1.93 and 2 at 2.18 to 2.19 Å) [MnO₆ octahedron, uneven bonds]", "V1 and V2": "6 O at 1.84 to 1.91 Å [VO₆ octahedron]", "O1 and O6": "1 V at 1.89 to 1.90 Å, 1 Mn at 1.91 Å (V–O–Mn 153 to 154°) and 2 Ca at 2.33 to 2.44 Å", "O2 and O3": "1 V at 1.84 Å, 1 Mn at 2.18 to 2.19 Å and 3 Ca at 2.32 to 2.57 Å", "O4 and O5": "1 V at 1.90 to 1.91 Å, 1 Mn at 1.93 Å (V–O–Mn 152 to 153°) and 3 Ca at 2.35 to 2.64 Å"}, "shortest_distances_of_other_pairs_Å": {"Ca–Mn": 3.07, "Ca–V": 3.09, "Ca–Ca": 3.69, "Mn–V": 3.71}, "lowest_mixture_of_other_formulas": [{"formula": "Ca10V6O25", "space_group": "P-6", "share_of_atoms": 0.512, "formation_energy_eV_per_atom": -3.032, "structure_is_from": "the Materials Project"}, {"formula": "CaMn2O4", "space_group": "Pbcm", "share_of_atoms": 0.35, "formation_energy_eV_per_atom": -2.469}, {"formula": "Ca2V2O7", "space_group": "P-1", "share_of_atoms": 0.138, "formation_energy_eV_per_atom": -2.925, "structure_is_from": "the Materials Project"}], "energy_above_that_mixture_meV_per_atom": 68}, "structure": {"cell": {"a": 5.36, "b": 5.469, "c": 7.422, "alpha": 89.66, "beta": 89.68, "gamma": 87.01}, "sites": [["Ca", "2i", 0.004, 0.5492, 0.2492], ["Ca", "2i", 0.4888, 0.046, 0.2497], ["Mn", "1a", 0, 0, 0], ["Mn", "1h", 0.5, 0.5, 0.5], ["V", "1b", 0, 0, 0.5], ["V", "1e", 0.5, 0.5, 0], ["O", "2i", 0.0783, 0.0188, 0.7484], ["O", "2i", 0.1839, 0.2696, 0.4577], ["O", "2i", 0.2285, 0.3138, 0.0379], ["O", "2i", 0.2912, 0.7938, 0.4589], ["O", "2i", 0.2958, 0.7907, 0.0408], ["O", "2i", 0.4234, 0.5216, 0.7515]], "relaxed_in": "r²SCAN+U (U = 1.7 eV on Mn and 1 eV on V)", "before_relaxation": {"source": "a calculated one from the Alexandria database", "space_group": "P2_1/c", "cell": {"a": 5.429, "b": 5.548, "c": 9.215, "beta": 125.51}, "sites": [["Ca", "4e", 0.2594, 0.0487, 0.75], ["Mn", "2a", 0, 0, 0], ["V", "2d", 0.5, 0, 0.5], ["O", "4e", 0.1662, 0.0233, 0.2496], ["O", "4e", 0.2632, 0.6967, 0.0426], ["O", "4e", 0.3496, 0.2217, 0.0442]]}}, "notes_on_the_results": {"notes": ["The states at the Fermi level are averaged over about 0.1 eV. The mesh of k-points doesn't resolve so few, so they and the Sommerfeld coefficient are only rough.", "The crystal's relaxation began in space group P2_1/c with 20 atoms in the primitive cell, and didn't keep that symmetry.", "Through its 8 O, each Ca shares faces with 1 Mn and 1 V, edges with 4 Ca, 2 Mn and 2 V, and corners with 6 Ca, 1 Mn and 1 V. Through its 6 O, each Mn shares faces with 2 Ca, edges with 4 Ca, and corners with 2 Ca and 6 V. Through its 6 O, each V shares faces with 2 Ca, edges with 4 Ca, and corners with 2 Ca and 6 Mn.", "Against the structure on which the magnetic orders were first compared, the lowest one's relaxation strains the crystal by up to 2.8% and shifts atoms by up to 0.09 Å.", "Occupations of the d shells' natural orbitals, out of 1 for each spin, with U = 1.7 eV on Mn and 1 eV on V: Mn2, majority 0.99 × 3, 0.96, 0.44 and minority 0.25, 0.15, 0.10, 0.09, 0.08; Mn1, majority 0.99 × 3, 0.96, 0.44 and minority 0.25, 0.16, 0.11, 0.08 × 2; V2, majority 0.41, 0.36, 0.29, 0.27, 0.25 and minority 0.38, 0.37, 0.29, 0.28, 0.27; V1, majority 0.41, 0.36, 0.29, 0.27, 0.26 and minority 0.38, 0.37, 0.28 × 2, 0.27.", "The electrons with a U may settle in several states, and this is the lowest that a search found in this cell. The orbitals with a U have less symmetry than the starting structure, and the atoms were free to follow.", "Any gap is under 0.05 eV, as the valence and conduction bands touch or nearly do.", "The crystal comes out as a metal with its U, which suits insulators: a U favours moments, and an order of charges or orbitals that would open a gap can be missed."]}, "run_times": {"relaxation_and_ground_state": ["The learned potential PET-OMat, first guess at the structure, which DFT may not use (20 atoms): 8 s on 4 vCPUs (Intel Xeon).", "r²SCAN+U single point, 2 runs (20 atoms, 48 k-points, spin-polarised): 17 to 22 s each on 4 vCPUs (AMD EPYC).", "r²SCAN+U single point, 58 runs (spin-polarised): from 8 s (20 atoms, 126 k-points, light settings) to 1.9 min (40 atoms, 216 k-points) on 16 vCPUs (AMD EPYC), summing to 29 min.", "r²SCAN+U search for the lowest filling of the orbitals, 2 runs (20 atoms, 12 k-points, spin-polarised, light settings): 55 to 68 s each on 4 vCPUs (AMD EPYC).", "r²SCAN+U search for the lowest filling of the orbitals (40 atoms, 8 k-points, spin-polarised, light settings): 17 s on 16 vCPUs (AMD EPYC).", "r²SCAN+U relaxation, 5 runs (spin-polarised): from 39 s (20 atoms, 200 k-points, 7 steps) to 4.2 min (40 atoms, 96 k-points, 11 steps) on 16 vCPUs (AMD EPYC), summing to 8.5 min.", "r²SCAN+U single point with band energies, 3 runs (40 atoms, 200 k-points, spin-polarised): from 1.9 min (bands at 29 k-points) to 3.4 min (bands at 295 k-points) on 16 vCPUs (AMD EPYC), summing to 7.4 min.", "Together these used 12 vCPU-hours."]}}